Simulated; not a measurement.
{"film": "amorphous SiOCN with 11% H", "guest": "Sn", "charge": "0", "method": "Plane-wave PAW DFT in our DFT code, at Γ, in fixed periodic cells with one added atom of the guest. Many starts were proposed by a learned potential, and r²SCAN found every structure here, with a cutoff of 330 eV, coarse grids and a held total spin. Energies are single points at those structures, with a free spin and the program's search for lower electronic states, in r²SCAN, r²SCAN+rVV10 and PBEsol at 570 eV, and in HSE06 and DD-PBE0 at 510 eV. (The cutoffs are smooth, and the program's warnings quote their upper ends, 10% higher.) Another method may prefer another site, spin or path than r²SCAN's. DD-PBE0 is PBE0 with 1/ε∞ of exact exchange, here 0.36. A full shell with a wide gap was tested for a magnetic state only in r²SCAN. There is no spin–orbit coupling, and no thermal or zero-point term. A cell's highest filled and lowest empty Kohn–Sham levels are given where they lie at the guest, shifted for its images, which can put them outside the gap.", "cells": "The film is modelled by 5 periodic cells, with no surface, which were chosen from 12 for a low energy and a wide gap. Each was built from chosen groups, with no dangling bond, by Wooten, Winer and Weaire's bond switching on our own rough springs, at a chosen 2.25 g/cm³, so its chemistry is assumed, and a deposited film has more defects. The learned potential PET-MAD-S 1.6 then relaxed each, with or without a brief anneal, and kept whichever of 40 or more local disturbances lowered it, and r²SCAN+rVV10 relaxed it to zero stress. This record uses 3 of them.", "check_against_measurements": "This film and charge haven't been checked. In the method's main check, which it missed, singly charged ions' barriers in SiO₂ and As₂Se₃ were about a quarter too low. Six looser comparisons were from 56% too low to 31% too high, and four disputed or doubtful measurements were missed by factors of 2 to 9.", "known_errors": "Cells' barriers scatter by a median 21% of their mean. A missed chain leaves a barrier too high, and a missed site too low. Searched twice as hard from another seed, 11 barriers under 2.8 eV moved by a mean of 7% (37% at worst). Higher ones are usually too high: 11 moved by a mean of 12% (39% at worst), mostly downwards. The RPA, at r²SCAN's structures, differed from 113 full shells' barriers by a mean of 4%, and VASP's r²SCAN from 14 barriers by 1%. In cells four times as large, 9 barriers at charge +1 moved by a mean of 1.4%, and 3 other saddles weren't found again. Real films have rarer and deeper traps, and other defects, than a few small cells do.", "film_alone": {"atoms_in_a_cell": {"Si": 40, "O": 40, "N": 18, "C": 10, "H": 14}, "density_g_per_cm3": 2.35, "r²SCAN_permittivity_at_Γ_as_a_median_of_three_cells": {"static": 4.79, "optical": 2.75}, "gap_at_Γ_eV": {"r²SCAN": 4.75, "r²SCAN+rVV10": 4.66, "PBEsol": 4.15, "HSE06": 5.63, "DD-PBE0": 7.36}}, "definitions": "A cell's barrier is the highest top on the lowest chain of hops found that takes the guest from its lowest site to a site at least 10 Å away, and counts from the lowest site. The search, in r²SCAN, pulled the guest from the low sites in many directions, ran elastic bands between some of them, converged the saddles that mattered, and relaxed to both sides of each. The other methods were run only at the first site and r²SCAN's one or two highest tops, so they can miss their own highest. It's that atom's own barrier, with no field and no other defect. The charge is the whole cell's, and the barrier has no correction for its images. The film's strain energy is that of its atoms as they stand, with the guest taken away, over the untouched film. Its lasting change compares the last site with the first, each emptied and relaxed. Two of the film's atoms count as bonded up to 0.33 Å over their covalent radii's sum, unless both are Si, Ge, B or P and they share two or more N, O or C neighbours. A bond is listed as broken or made only if their distance also changes by over 0.5 Å, and a metal's contacts with metals, Si or Ge aren't listed.", "this_charge's_mean_energy_over_the_stablest_at_mid-gap_eV": {"r²SCAN": 0.0, "HSE06": 0.0}, "mean_barrier_eV": {"r²SCAN": 2.88, "r²SCAN+rVV10": 2.83, "PBEsol": 2.64, "HSE06": 2.99, "DD-PBE0": 3.12}, "methods_spread_percent_of_r²SCAN's": 17, "methods_agree_on_the_cells'_order": true, "rates": {"about": "log₁₀ of the rate a second of such a move, from each method's mean barrier, with an assumed prefactor of 10¹³ a second, no field, and the film and the charge unchanged. An error of 0.2 eV is 1.5 powers of ten at 400 °C.", "100 °C": {"r²SCAN": -25.9, "r²SCAN+rVV10": -25.2, "PBEsol": -22.7, "HSE06": -27.4, "DD-PBE0": -29.1, "r²SCAN's_slowest_and_fastest_cells": [-33.1, -21.6]}, "400 °C": {"r²SCAN": -8.6, "r²SCAN+rVV10": -8.2, "PBEsol": -6.8, "HSE06": -9.4, "DD-PBE0": -10.4, "r²SCAN's_slowest_and_fastest_cells": [-12.6, -6.2]}}, "by_cell": {"cell 1": {"search": "121 pulls and 6 bands met 61 sites and 13 converged saddles, in 4,470 force calls, of which the last 3,777 gained little or nothing.", "barrier_eV": {"r²SCAN": 2.56, "r²SCAN+rVV10": 2.54, "PBEsol": 2.41, "HSE06": 2.6, "DD-PBE0": 2.67}, "r²SCAN": {"lowest_site": {"film's_bonds_changed": {"broken": {"N–H": 1}}, "neighbours_Å": "H 1.77, N 2.12", "guest's_Bader_charge_e": 1.06, "cell's_moment_μB": 0, "highest_filled_level": {"over_the_film's_valence_edge_eV": 0.74, "share_on_the_guest": 0.49}, "lowest_empty_level": {"over_the_film's_valence_edge_eV": 4.0, "share_on_the_guest": 0.54}, "film's_strain_energy_eV": 5.07, "atoms_within_3.6_Å_of_the_guest_xyz": "H 1.26 0.72 1.02; N -1.35 1.59 0.41; O 1.68 1.00 -2.15; H -2.71 -0.49 -1.71; Si -2.87 1.66 -0.42; H 1.33 -0.63 3.08; Si -1.18 2.89 1.52; H -0.03 0.39 3.55"}, "highest_top": {"distance_from_the_lowest_site_Å": 7.8, "film's_bonds_changed_since_then": "none", "neighbours_Å": "H 1.76, O 2.22", "guest's_Bader_charge_e": 1.19, "cell's_moment_μB": 0, "lowest_empty_level": {"over_the_film's_valence_edge_eV": 2.38, "share_on_the_guest": 0.57}, "film's_strain_energy_eV": 6.28, "atoms_within_3.6_Å_of_the_guest_xyz": "H 1.51 -0.87 -0.19; O 0.86 1.53 -1.36; H 0.97 -1.96 -1.93; H -0.16 0.71 2.85; O -0.83 -3.25 0.12; Si 2.49 1.99 -1.07; H -3.06 -1.46 0.19; N 2.89 1.74 0.58; N 0.39 1.55 3.03; H 2.34 2.32 1.22; O -0.71 0.84 -3.34; Si 0.39 1.93 -2.94"}, "hops": [{"top_eV": 0.91, "neighbours_at_the_top_Å": "H 1.78, N 2.13", "next_site_eV": -0.01, "neighbours_there_Å": "H 1.78, N 2.12", "guest_moves_Å": 0.4, "film's_largest_move_Å": 3.1}, {"top_eV": 2.56, "neighbours_at_the_top_Å": "H 1.76, O 2.22", "next_site_eV": 1.98, "neighbours_there_Å": "H 1.79, O 2.48, O 2.54", "guest_moves_Å": 9.3, "film's_largest_move_Å": 7.0, "lesser_sites_passed": 2}, {"top_eV": 2.37, "neighbours_at_the_top_Å": "H 1.78, O 2.42, O 2.62", "next_site_eV": -0.01, "neighbours_there_Å": "H 1.78, N 2.12", "guest_moves_Å": 3.9, "film's_largest_move_Å": 7.0, "lesser_sites_passed": 1}], "film's_bonds_changed_at_the_end": "none", "lasting_change_in_the_film_eV": 0.0}}, "cell 2": {"search": "228 pulls and 7 bands met 84 sites and 15 converged saddles, in 7,713 force calls, of which the last 3,654 gained little or nothing.", "barrier_eV": {"r²SCAN": 2.66, "r²SCAN+rVV10": 2.6, "PBEsol": 2.46, "HSE06": 2.75, "DD-PBE0": 2.81}, "r²SCAN": {"lowest_site": {"film's_bonds_changed": {"broken": {"N–H": 1}}, "neighbours_Å": "H 1.82, N 2.19, N 2.54", "guest's_Bader_charge_e": 1.12, "cell's_moment_μB": 0, "highest_filled_level": {"over_the_film's_valence_edge_eV": 0.4, "share_on_the_guest": 0.42}, "lowest_empty_level": {"over_the_film's_valence_edge_eV": 4.31, "share_on_the_guest": 0.49}, "film's_strain_energy_eV": 5.64, "atoms_within_3.6_Å_of_the_guest_xyz": "H 1.73 -0.52 -0.23; N -0.54 -2.11 -0.17; N 1.19 0.48 2.20; H 2.16 0.44 -1.39; H 2.02 0.97 1.85; O 0.60 -2.15 2.13; Si -1.47 -2.36 -1.55; Si 0.16 -3.18 0.96; N -0.74 -1.48 -2.92; N 2.42 1.14 -2.09; Si 1.57 -1.13 2.84; O -1.26 0.73 3.12; H 2.45 -1.62 -1.82; Si 0.17 1.48 3.20"}, "highest_top": {"distance_from_the_lowest_site_Å": 5.3, "film's_bonds_changed_since_then": "none", "neighbours_Å": "H 1.78, O 2.54, O 2.59", "guest's_Bader_charge_e": 1.23, "cell's_moment_μB": 0, "lowest_empty_level": {"over_the_film's_valence_edge_eV": 3.19, "share_on_the_guest": 0.51}, "film's_strain_energy_eV": 6.57, "atoms_within_3.6_Å_of_the_guest_xyz": "H -1.78 -0.07 -0.05; H -1.35 -1.99 0.26; H -1.60 1.07 -1.60; O -0.02 -0.39 2.51; O -0.07 -1.60 -2.04; O 1.54 0.91 -2.12; C -0.71 -2.71 0.79; C -1.04 1.83 -2.15; Si 0.00 -2.04 2.43; N -1.55 1.72 2.37; Si -0.13 1.16 3.10; H -1.56 2.51 1.75; Si 1.50 -2.22 -2.19; Si 0.38 1.24 -3.24; O 1.25 1.92 2.74"}, "hops": [{"top_eV": 2.66, "neighbours_at_the_top_Å": "H 1.78, O 2.54, O 2.59", "next_site_eV": 1.62, "neighbours_there_Å": "H 1.77, N 2.37, O 2.38", "guest_moves_Å": 7.4, "film's_largest_move_Å": 2.3, "lesser_sites_passed": 2}, {"top_eV": 2.57, "neighbours_at_the_top_Å": "H 1.75, O 2.48, N 2.65", "next_site_eV": 0.39, "neighbours_there_Å": "H 1.79, N 2.21, N 2.54", "guest_moves_Å": 4.0, "film's_largest_move_Å": 4.5}], "film's_bonds_changed_at_the_end": "none", "lasting_change_in_the_film_eV": 0.0}}, "cell 3": {"search": "10 paths that a learned potential proposed, 446 pulls (61 of them drawing together atoms of the film that had lost a bond) and 10 bands met 148 sites and 62 converged saddles, in 17,644 force calls, of which the last 7,543 gained little or nothing.", "barrier_eV": {"r²SCAN": 3.41, "r²SCAN+rVV10": 3.34, "PBEsol": 3.05, "HSE06": 3.63, "DD-PBE0": 3.89}, "r²SCAN": {"lowest_site": {"film's_bonds_changed": {"broken": {"Si–C": 1}}, "neighbours_Å": "C 2.19, Si 2.73", "guest's_Bader_charge_e": 0.79, "cell's_moment_μB": 0, "highest_filled_level": {"over_the_film's_valence_edge_eV": 1.25, "share_on_the_guest": 0.45}, "lowest_empty_level": {"over_the_film's_valence_edge_eV": 3.58, "share_on_the_guest": 0.57}, "film's_strain_energy_eV": 2.45, "atoms_within_3.6_Å_of_the_guest_xyz": "C -0.40 0.38 -2.12; Si -0.55 2.47 1.03; H -0.90 1.33 -2.21; H -1.01 -0.42 -2.53; O -2.62 -1.10 1.10; O 2.43 0.47 -1.91; H 0.05 -2.53 1.92; Si 1.19 0.46 -3.01; O -0.37 2.01 2.64; O 1.17 -0.09 3.31"}, "highest_top": {"distance_from_the_lowest_site_Å": 7.1, "film's_bonds_changed_since_then": {"made": {"Si–C": 1}}, "neighbours_Å": "H 1.93, O 2.33", "guest's_Bader_charge_e": 0.69, "cell's_moment_μB": 0, "highest_filled_level": {"over_the_film's_valence_edge_eV": 2.52, "share_on_the_guest": 0.3}, "lowest_empty_level": {"over_the_film's_valence_edge_eV": 3.66, "share_on_the_guest": 0.47}, "film's_strain_energy_eV": 2.09, "atoms_within_3.6_Å_of_the_guest_xyz": "H -0.37 -1.88 0.22; O -1.92 0.83 -1.02; O -1.25 -0.57 2.31; H -1.95 -1.62 -1.01; H 1.46 2.22 0.70; H 2.01 -1.36 -1.33; N -0.19 -2.70 1.35; O -2.56 1.35 1.29; H 1.14 1.93 -2.45; Si -0.29 -1.85 2.75; N 1.64 2.93 -0.02; O -1.15 3.26 -0.31; O -1.04 0.01 -3.38; Si -2.08 1.04 -2.69; Si -2.69 0.11 2.33; Si -3.28 1.42 -0.13"}, "hops": [{"top_eV": 2.44, "neighbours_at_the_top_Å": "H 2.08, Si 2.55", "next_site_eV": 0.81, "neighbours_there_Å": "C 2.22, O 2.23, Si 2.63", "guest_moves_Å": 3.0, "film's_largest_move_Å": 1.9, "lesser_sites_passed": 2}, {"top_eV": 2.47, "neighbours_at_the_top_Å": "O 2.23, C 2.23", "next_site_eV": 0.94, "neighbours_there_Å": "C 2.24, O 2.28, Si 2.62", "guest_moves_Å": 1.2, "film's_largest_move_Å": 1.4}, {"top_eV": 3.16, "neighbours_at_the_top_Å": "O 2.12, Si 2.65", "next_site_eV": 2.68, "neighbours_there_Å": "N 2.44, O 2.58", "guest_moves_Å": 4.2, "film's_largest_move_Å": 1.7, "lesser_sites_passed": 2}, {"top_eV": 3.41, "neighbours_at_the_top_Å": "H 1.93, O 2.33", "next_site_eV": 1.24, "neighbours_there_Å": "H 1.74, N 2.20", "guest_moves_Å": 1.9, "film's_largest_move_Å": 2.0, "lesser_sites_passed": 3}, {"top_eV": 2.77, "neighbours_at_the_top_Å": "H 1.80, O 2.38", "next_site_eV": 2.04, "neighbours_there_Å": "H 1.78, N 2.30, O 2.41", "guest_moves_Å": 11.0, "film's_largest_move_Å": 6.3, "lesser_sites_passed": 5}, {"top_eV": 3.25, "top_is": "the highest point of a pull or a band, as no saddle converged", "neighbours_at_the_top_Å": "H 1.74, O 2.20", "next_site_eV": 3.06, "neighbours_there_Å": "H 1.73, O 2.36, O 2.45", "guest_moves_Å": 2.3, "film's_largest_move_Å": 2.3}], "film's_bonds_changed_at_the_end": {"broken": {"N–H": 1}, "made": {"Si–C": 1}}, "lasting_change_in_the_film_eV": 1.56}}}, "doubts": ["Some of these results are doubtful; see the notes after them."], "notes_on_the_results": {"doubts": ["In cell 3 the guest leaves the film damaged, so a lower way probably exists, which may be a collective one."]}, "run_times": ["further relaxations at one charge, in r²SCAN at the searches' cutoff, in our DFT code, 3 runs (123 atoms): 1,046 to 1,178 s each on 8 vCPUs (AMD EPYC).", "a stretch of the search for hops, in r²SCAN at the searches' cutoff, in our DFT code, 7 runs (123 atoms): 1,291 to 7,657 s each on 16 vCPUs (AMD EPYC, AMD EPYC 9755, Intel Xeon).", "single points in r²SCAN, with the search for lower states, in our DFT code, 8 runs (122 to 123 atoms): 42 to 812 s each on 8 vCPUs (AMD EPYC, AMD EPYC 9755, Intel Xeon).", "single points in r²SCAN, then r²SCAN+rVV10, then PBEsol, with the search for lower states, in our DFT code, 9 runs (123 atoms): 118 to 634 s each on 8 vCPUs (AMD EPYC, AMD EPYC 9755, Intel Xeon).", "single points in HSE06, then DD-PBE0, with the search for lower states, in our DFT code, 9 runs (123 atoms): 30 to 49 s each on one H100.", "relaxations of the film with the guest taken out, in r²SCAN at the searches' cutoff, in our DFT code, 3 runs (122 atoms): 252 to 795 s each on 4 vCPUs (AMD EPYC 9755, Intel Xeon).", "searches for saddles and their ends with a learned potential, and not DFT, 2 runs (123 atoms): 156 to 204 s each on one shared H100.", "saddles from proposed paths, in r²SCAN at the searches' cutoff, in our DFT code (123 atoms): 6,560 s on 8 vCPUs (Intel Xeon)."]}